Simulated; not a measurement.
{"formula": "Al2O3", "space_group": "Pna2_1", "property": "lattice thermal conductivity", "of": {"temperature_K": 300}, "method": {"name": "the phonons' Boltzmann equation with three-phonon, four-phonon and isotope scattering, and wave-like tunnelling between branches, on forces from r²SCAN", "program": "The DFT code, phono3py 4.13 and FourPhonon 1.3, with our own scripts for the force constants", "known_error": "In our test of r²SCAN near 300 K on 44 crystals that are bonded in three dimensions, it lay typically 13% above single crystals' measured values and 50% above polycrystals', and one in ten was off by a factor of 2."}, "notes": ["The conductivity is a mean over directions, for the perfect lattice as it is at 0 K, whether or not that survives to this temperature.", "The force constants were fitted to the forces in 70 randomly displaced supercells, with Born charges found by perturbation theory with r²SCAN.", "The strongest bonds set the cubic forces' share, which says little of a loosely held atom.", "The carriers' medians are weighted by the heat that each mode carries, and that of the free path needn't be the product of the other two. These medians follow whichever modes still carry the heat, so more scattering can raise them.", "Branches are counted from the lowest at each wavevector.", "The phonons' mesh has 105 wavevectors, and a listed mode's share of the heat is that of all its equivalent wavevectors together. The modes nearest Γ also stand for the longer waves that the mesh misses, so their shares, and those of the lowest frequencies, depend on the mesh.", "Tunnelling between branches is in the conductivity, and is left out of the shares of the heat and of the medians.", "The grains' walls are taken to scatter every phonon. The values by axis within one grain have the bulk crystal's tunnelling.", "An element's sites are numbered in the order in which the structure lists them.", "Wavevectors q are in the reciprocal axes of the conventional cell.", "The remaining notes are on the crystal's structure and ground state.", "A real form can lie above another if it is made at high pressure or temperature. DFT can also misrank two forms, as r²SCAN puts rutile above anatase, and hcp Co above bcc.", "The gap in r²SCAN is typically 20 to 30% too narrow, by our tests."], "values": {"conductivity_W_per_m_K": 8.9, "conductivity_by_axis_W_per_m_K": {"a": 11, "b": 8.3, "c": 7.8}, "isotopically_pure_conductivity_W_per_m_K": 9.0, "conductivity_in_100_nm_grains_W_per_m_K": 6.6, "conductivity_by_axis_within_one_100_nm_grain_W_per_m_K": {"a": 8.1, "b": 6.1, "c": 5.7}, "frequency_below_which_heat_is_carried_in_100_nm_grains_cm-1": {"50%": 128, "90%": 361}, "percent_of_heat_by_the_lowest_three_branches_in_100_nm_grains": 56, "lattice_thermal_diffusivity_mm2_per_s": 3.0, "isochoric_heat_capacity_MJ_per_m3_K": 2.94, "heat_carriers": {"median_free_path_nm": 34, "median_speed_km_per_s": 5.1, "median_lifetime_ps": 5.6, "percent_of_heat_capacity_that_carries_half_the_heat": 0.76}, "frequency_below_which_heat_is_carried_cm-1": {"50%": 110, "90%": 308}, "percent_of_heat_by_frequency_cm-1": {"0 to 50": 7, "50 to 100": 31, "100 to 150": 34, "150 to 200": 7, "200 to 250": 5, "250 to 300": 5, "300 to 350": 3, "350 to 400": 2, "400 to 450": 2, "over 450": 4}, "percent_of_heat_by_branch": {"1": 22, "2": 30, "3": 13, "4": 4, "5": 8, "6": 1, "7 to 120": 22}, "modes_that_carry_the_most_heat": [{"branch": 2, "at": "q = (0, 1/5, 1/3)", "equivalent_wavevectors": 4, "frequency_cm-1": 83, "speed_km_per_s": 5.4, "lifetime_ps": 16, "percent_of_heat": 4.9}, {"branch": 2, "at": "q = (1/7, 1/5, 1/3)", "equivalent_wavevectors": 8, "frequency_cm-1": 102, "speed_km_per_s": 5.1, "lifetime_ps": 10, "percent_of_heat": 4.6}, {"branch": 3, "at": "q = (1/7, 0, 0)", "equivalent_wavevectors": 2, "frequency_cm-1": 102, "speed_km_per_s": 10, "lifetime_ps": 8.0, "percent_of_heat": 3.9}, {"branch": 3, "at": "q = (1/7, 1/5, 0)", "equivalent_wavevectors": 4, "frequency_cm-1": 129, "speed_km_per_s": 9.0, "lifetime_ps": 5.3, "percent_of_heat": 3.4}, {"branch": 3, "at": "q = (0, 1/5, 0)", "equivalent_wavevectors": 2, "frequency_cm-1": 78, "speed_km_per_s": 9.6, "lifetime_ps": 9.9, "percent_of_heat": 3.3}, {"branch": 2, "at": "q = (1/7, 0, 1/3)", "equivalent_wavevectors": 4, "frequency_cm-1": 93, "speed_km_per_s": 5.7, "lifetime_ps": 9.8, "percent_of_heat": 3.2}, {"branch": 2, "at": "q = (0, 1/5, 0)", "equivalent_wavevectors": 2, "frequency_cm-1": 49, "speed_km_per_s": 6.1, "lifetime_ps": 22, "percent_of_heat": 3.0}, {"branch": 2, "at": "q = (1/7, 0, 0)", "equivalent_wavevectors": 2, "frequency_cm-1": 59, "speed_km_per_s": 6.0, "lifetime_ps": 16, "percent_of_heat": 2.9}], "heat_capacity_weighted_anharmonic_linewidth_percent_of_frequency": 1.2, "cubic_forces_at_classical_thermal_displacements_percent_of_harmonic": 11, "four_phonon_percent_of_heat_carrying_phonons_scattering": 11, "tunnelling_percent_of_conductivity": 12}, "measured": ["Measured on Al2O3 (phase not stated): thermal conductivity 40 W/(m K) (273.2 K, typical value).", "Measured on Al2O3 (corundum, R-3c): thermal conductivity 0.3 W/(cm K) (in the basal plane, 298 K).", "Measured on Al2O3 (sapphire, R-3c): thermal conductivity 40 W/(m K) (single crystal, along c, 298 K).", "Measured on Al2O3 (phase not stated): thermal conductivity 0.4 W/(cm K), or 40 W/(m K) (ceramic, 99.5% Al2O3).", "Measured on Al2O3 (sapphire, R-3c): thermal conductivity 30.3 W/(m K) (single crystal, in the basal plane, 298 K).", "Measured on Al2O3 (α (sapphire), R-3c): thermal conductivity 35 W/(m K) (single crystal, along c).", "Measured on Al2O3 (phase not stated): thermal conductivity 36 W/(m K) (listed as alumina).", "Measured on Al2O3 (sapphire, R-3c): thermal conductivity 35 W/(m K) (single crystal, along c, 311 K, high vacuum apparatus)."], "structure": {"cell": {"a": 4.837, "b": 8.312, "c": 8.937}, "sites": [["Al", "4a", 0.1732, 0.0305, 0], ["Al", "4a", 0.1837, 0.66, 0.0098], ["Al", "4a", 0.1861, 0.346, 0.7881], ["Al", "4a", 0.177, 0.3476, 0.2007], ["O", "4a", 0.0204, 0.8243, 0.1288], ["O", "4a", 0.0216, 0.4881, 0.6353], ["O", "4a", 0.0186, 0.1685, 0.1411], ["O", "4a", 0.1567, 0.6686, 0.3742], ["O", "4a", 0.157, 0.999, 0.4054], ["O", "4a", 0.1567, 0.3388, 0.3997]], "relaxed_in": "r²SCAN", "starting_structure": "a measured one from the Crystallography Open Database"}, "ground_state": {"method": "r²SCAN", "program": "dft", "energy_above_hull_meV_per_atom": 25, "magnetic_order": "none"}, "notes_on_the_results": {"notes": ["The conductivity would be 15% higher without four-phonon scattering, and unchanged in the relaxation-time approximation.", "Our own correction for the longest sound waves, which phono3py's mesh samples poorly, gives 17% of the conductivity.", "Tunnelling isn't calculated again for the mean values without four-phonon scattering, with one isotope of each element and in grains, but is held at 1.1 W/(m K).", "By the fitted force constants, the lowest optical mode at Γ is 137 cm⁻¹, moving the atoms mostly along a, with 53% of its kinetic energy on Al (16% on Al1 and 15% on Al2) and 47% on O (11% on O1); and the lowest mode of the waves that double the cell, at q = (0, 0, 1/2), is 88 cm⁻¹, moving the atoms mostly along a, with 54% of its kinetic energy on Al (14% on Al1 and 14% on Al4) and 46% on O.", "A separate calculation of its harmonic spectrum, by frozen waves, found no imaginary mode at its own wavevectors.", "The remaining notes are on the crystal's structure and ground state.", "The crystal lies 25 meV per atom above another structure of this formula, a measured one (COD 2300448) in space group R-3c."]}, "run_times": {"this_property": ["Drawing of randomly displaced supercells: 6 s on 4 vCPUs (Intel Xeon).", "r²SCAN single point, 74 runs: from 7 s (200 atoms, 1 k-point) to 39 s (200 atoms, 4 k-points) on 16 vCPUs, summing to 20 min.", "r²SCAN DFPT permittivity and Born charges with their ground state (40 atoms, 24 k-points, further k-points of its own for the field's response): 20 s on 16 vCPUs (AMD EPYC).", "phono3py and FourPhonon, phonon Boltzmann transport with three-phonon scattering and randomly sampled four-phonon processes, after a fit of force constants to given forces (40 atoms, 105 three-phonon q-points): 12 min on 16 vCPUs (AMD EPYC).", "Together these used 8.7 vCPU-hours."]}}